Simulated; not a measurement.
{"material": "amorphous Nb₀.₉Sr₀.₁O₂.₃₅ on GaN", "family": "amorphous insulators on GaN and silicon carbide", "design": {"channel": "GaN", "host": "Nb", "guest": "Sr", "share": 0.1, "nitrogen": 0}, "what": "one cell of amorphous Nb₀.₉Sr₀.₁O₂.₃₅", "formula": "Nb26Sr3O68", "method": "Quenched from the melt with the learned potential PET-MAD, which also gave the vibrations, and relaxed with its cell in r²SCAN (our DFT code). The gap with vibrations is from one snapshot, so its difference from the gap at rest is noisy. A gap is at Γ. It passes over one filled level for every 20 anions, and up to as many empty ones that are spread over fewer than ten atoms. Our DFT code is version 0.2.0, and VASP is version 6.6.1, in our patched build r10. PET-MAD gives forces in two ways, as the gradient of its energy and by a quicker direct prediction, which needn't agree with it. This cell was quenched with the gradient, and the glasses in the method's own check against measurements with the direct forces. The optical permittivity is from r²SCAN in VASP.", "check_against_measurements": {"summary": "Barriers for holes were compared with 18 photoemission values from three groups, mostly of simple oxides on GaN. A change of insulator within one group's values was 0.63 eV off, against 1.03 eV for predicting no change, but among the metal oxides alone it was hardly better than predicting no change. Barriers for electrons failed the same check (1.6 eV off, no better than no change), and oxynitrides, the interface's own dipole and the other properties are unchecked.", "properties": {"barrier for holes": {"bar": "missed, with an error in a change of 0.63 eV, where 0.5 was allowed and predicting no change gives 1.03", "least_change_taken_as_resolved": "0.65 eV"}}, "failed": {"barrier for electrons": "an error in a change of 1.63 eV, against a bar of 0.50 and 1.60 for predicting no change"}}, "known_limit": "Against 12 measured cases on GaN and SiC, ten of this method's conduction edges were within about 0.8 eV, as often high as low. MgO's was about 3 eV too low, and that of an oxide of Al and Ti 1.5 eV too high. So a change in the barrier for electrons between insulators was no better than predicting none.", "caveats": ["By our own rule, a cell is partly crystallised if its cations' strongest Bragg peak is over half a perfect crystal's. Glassy ones have 0.15 to 0.4 of it, and some lie between.", "The hybrid's gaps of these glasses can miss those of real films by about 2 eV either way. Silica's is 9.9 eV against a measured 8.9 (Afanas'ev and Stesmans, 2000), and MgO's barriers on GaN are 2.3 eV for holes and 0.1 for electrons, against a measured 1.2 and 2.8 (Supardan and colleagues, 2019)."], "quench_ps": 14.1, "partly_crystallised": false, "density_g_cm3": 4.162, "optical_permittivity_zz": 3.982, "gap_ev": {"r2scan": 3.522, "hse06": 4.557, "dielectric_dependent_pbe0": 5.332, "dielectric_dependent_pbe0_with_vibrations": 5.055}, "cations": {"Nb": {"anions_around": 5.577, "median_bond_angstrom": 1.96}, "Sr": {"anions_around": 7.667, "median_bond_angstrom": 2.571}}, "largest_force_left_ev_angstrom": 0.129, "structure_from_learned_potential": {"lattice_angstrom": [[11.6, 0.0, 0.0], [0.0, 11.6, 0.0], [0.0, 0.0, 11.6]], "sites_fractional": [["Nb", 0.6054, 0.2205, 0.3789], ["O", 0.7566, 0.3671, 0.8281], ["O", 0.3593, 0.1785, 0.0865], ["O", 0.9808, 0.175, 0.8934], ["Nb", 0.747, 0.52, 0.3651], ["Nb", 0.3347, 0.7105, 0.8919], ["Sr", 0.578, 0.9597, 0.5582], ["Nb", 0.0216, 0.3785, 0.3285], ["O", 0.1367, 0.6078, 0.0706], ["O", 0.4645, 0.7954, 0.477], ["O", 0.582, 0.23, 0.2058], ["Nb", 0.8605, 0.9493, 0.0736], ["O", 0.9017, 0.4614, 0.3996], ["O", 0.13, 0.2758, 0.2004], ["O", 0.7809, 0.1659, 0.7304], ["Sr", 0.5826, 0.316, 0.6815], ["Nb", 0.5594, 0.8761, 0.0582], ["O", 0.1317, 0.1302, 0.0462], ["Nb", 0.3025, 0.7979, 0.5757], ["O", 0.2255, 0.0644, 0.8191], ["O", 0.7816, 0.9193, 0.225], ["O", 0.8723, 0.0107, 0.5736], ["O", 0.8035, 0.596, 0.7204], ["O", 0.9234, 0.7749, 0.6206], ["O", 0.2537, 0.8534, 0.4217], ["Nb", 0.0782, 0.7587, 0.051], ["O", 0.4744, 0.3605, 0.0217], ["O", 0.0263, 0.1714, 0.6341], ["Nb", 0.858, 0.1749, 0.5861], ["Nb", 0.3726, 0.3828, 0.8988], ["Nb", 0.098, 0.1585, 0.4905], ["O", 0.8601, 0.3533, 0.6144], ["O", 0.4465, 0.4751, 0.7878], ["O", 0.2119, 0.8007, 0.9521], ["Nb", 0.094, 0.5311, 0.9164], ["Nb", 0.5176, 0.2012, 0.067], ["O", 0.8223, 0.6375, 0.2681], ["Nb", 0.0851, 0.0565, 0.903], ["O", 0.4964, 0.125, 0.6753], ["O", 0.3547, 0.4413, 0.3573], ["Nb", 0.7727, 0.7109, 0.5987], ["O", 0.3612, 0.6672, 0.2734], ["O", 0.0144, 0.9667, 0.7684], ["O", 0.9533, 0.2118, 0.4363], ["O", 0.2334, 0.4145, 0.9634], ["O", 0.5983, 0.6041, 0.3261], ["Nb", 0.9952, 0.255, 0.0788], ["O", 0.1522, 0.3136, 0.4365], ["O", 0.7934, 0.0361, 0.9454], ["O", 0.5358, 0.824, 0.2101], ["O", 0.0265, 0.3914, 0.0092], ["O", 0.3179, 0.4029, 0.5989], ["Nb", 0.7719, 0.1902, 0.8998], ["O", 0.6875, 0.3753, 0.3413], ["Nb", 0.8521, 0.7957, 0.2998], ["Nb", 0.2397, 0.1467, 0.1999], ["O", 0.7693, 0.7903, 0.4413], ["O", 0.7071, 0.8494, 0.0218], ["O", 0.326, 0.2058, 0.3222], ["O", 0.002, 0.6636, 0.9226], ["O", 0.1207, 0.0854, 0.3264], ["O", 0.0122, 0.454, 0.7922], ["O", 0.3806, 0.7124, 0.7255], ["O", 0.2653, 0.1673, 0.5705], ["O", 0.9227, 0.3208, 0.2107], ["Nb", 0.006, 0.9129, 0.6239], ["O", 0.9235, 0.0782, 0.1312], ["Nb", 0.4888, 0.7213, 0.3316], ["Nb", 0.3276, 0.3275, 0.4495], ["O", 0.9272, 0.7941, 0.1261], ["Nb", 0.3871, 0.5474, 0.6416], ["O", 0.2931, 0.6408, 0.5383], ["Nb", 0.8607, 0.4472, 0.7404], ["O", 0.3665, 0.2484, 0.813], ["O", 0.4913, 0.2787, 0.4776], ["O", 0.0169, 0.9257, 0.9864], ["Sr", 0.2838, 0.5032, 0.1701], ["O", 0.5418, 0.0345, 0.0617], ["O", 0.9952, 0.848, 0.3542], ["O", 0.2137, 0.5935, 0.8274], ["O", 0.0969, 0.9894, 0.5058], ["O", 0.5195, 0.5294, 0.5756], ["O", 0.1568, 0.8213, 0.6335], ["O", 0.1419, 0.8092, 0.1927], ["O", 0.4595, 0.8184, 0.9454], ["O", 0.7315, 0.57, 0.5143], ["Nb", 0.1506, 0.9163, 0.3207], ["O", 0.5797, 0.0695, 0.3774], ["O", 0.6654, 0.7976, 0.6599], ["Nb", 0.3416, 0.1033, 0.6981], ["O", 0.7169, 0.2006, 0.5028], ["O", 0.2626, 0.9864, 0.2115], ["O", 0.1019, 0.4959, 0.28], ["O", 0.8289, 0.2617, 0.0268], ["O", 0.6121, 0.2025, 0.924], ["O", 0.3621, 0.9474, 0.6456], ["O", 0.3802, 0.5987, 0.9861]]}, "structure_after_r2scan": {"lattice_angstrom": [[11.63, 0.473, 0.227], [0.473, 11.449, -0.651], [0.227, -0.651, 11.348]], "sites_fractional": [["Nb", 0.6045, 0.2168, 0.3804], ["O", 0.7458, 0.3791, 0.8476], ["O", 0.3448, 0.18, 0.1169], ["O", 0.9608, 0.1869, 0.8905], ["Nb", 0.7626, 0.4872, 0.3228], ["Nb", 0.3854, 0.721, 0.9454], ["Sr", 0.6309, 0.9733, 0.5306], ["Nb", 0.0176, 0.4175, 0.3611], ["O", 0.0995, 0.6061, 0.0749], ["O", 0.4995, 0.8111, 0.4751], ["O", 0.5645, 0.2595, 0.2161], ["Nb", 0.8647, 0.9639, 0.0681], ["O", 0.8846, 0.5064, 0.4424], ["O", 0.08, 0.2835, 0.2284], ["O", 0.7777, 0.1655, 0.732], ["Sr", 0.5875, 0.2924, 0.6967], ["Nb", 0.6115, 0.8895, 0.1073], ["O", 0.1044, 0.1435, 0.0469], ["Nb", 0.339, 0.8155, 0.529], ["O", 0.2079, 0.0722, 0.8195], ["O", 0.7699, 0.9206, 0.2095], ["O", 0.8793, 0.0031, 0.5432], ["O", 0.781, 0.5958, 0.6956], ["O", 0.9238, 0.7579, 0.5813], ["O", 0.2912, 0.8658, 0.3792], ["Nb", 0.0915, 0.7631, 0.0274], ["O", 0.4466, 0.3595, 0.0336], ["O", 0.0188, 0.175, 0.6198], ["Nb", 0.8623, 0.1655, 0.579], ["Nb", 0.3465, 0.3969, 0.9127], ["Nb", 0.0933, 0.1602, 0.4593], ["O", 0.8367, 0.3495, 0.6199], ["O", 0.4522, 0.4484, 0.7979], ["O", 0.2362, 0.8011, 0.9563], ["Nb", 0.0934, 0.5063, 0.9245], ["Nb", 0.5015, 0.2095, 0.0805], ["O", 0.849, 0.6495, 0.2537], ["Nb", 0.0604, 0.0509, 0.8678], ["O", 0.4818, 0.1107, 0.6635], ["O", 0.3207, 0.4001, 0.3326], ["Nb", 0.7715, 0.7011, 0.5734], ["O", 0.4177, 0.6401, 0.3214], ["O", 0.0215, 0.9578, 0.7279], ["O", 0.9403, 0.2082, 0.4265], ["O", 0.2131, 0.4113, 0.0135], ["O", 0.6416, 0.553, 0.2397], ["Nb", 0.968, 0.2716, 0.0913], ["O", 0.119, 0.3422, 0.4711], ["O", 0.8036, 0.0459, 0.9398], ["O", 0.5827, 0.7997, 0.2378], ["O", 0.0046, 0.3915, 0.0142], ["O", 0.3118, 0.4317, 0.5917], ["Nb", 0.7668, 0.2013, 0.905], ["O", 0.7011, 0.357, 0.365], ["Nb", 0.8634, 0.8013, 0.2926], ["Nb", 0.2033, 0.1366, 0.1827], ["O", 0.7677, 0.8151, 0.4277], ["O", 0.7325, 0.8547, 0.0025], ["O", 0.2455, 0.1774, 0.3546], ["O", 0.0429, 0.6726, 0.894], ["O", 0.0816, 0.0636, 0.2942], ["O", 0.9868, 0.4574, 0.8026], ["O", 0.4295, 0.6792, 0.7915], ["O", 0.2549, 0.1838, 0.5804], ["O", 0.8942, 0.396, 0.233], ["Nb", 0.0223, 0.8795, 0.5684], ["O", 0.8998, 0.0997, 0.1435], ["Nb", 0.5564, 0.6867, 0.3399], ["Nb", 0.3024, 0.3227, 0.454], ["O", 0.9592, 0.828, 0.1318], ["Nb", 0.4141, 0.5381, 0.6639], ["O", 0.3581, 0.6667, 0.5766], ["Nb", 0.8383, 0.4535, 0.749], ["O", 0.3423, 0.2489, 0.8244], ["O", 0.4648, 0.2599, 0.4655], ["O", 0.0204, 0.9303, 0.9682], ["Sr", 0.2663, 0.5526, 0.202], ["O", 0.5562, 0.0423, 0.0872], ["O", 0.0095, 0.8399, 0.3674], ["O", 0.227, 0.5025, 0.8291], ["O", 0.1162, 0.9962, 0.486], ["O", 0.546, 0.4824, 0.5935], ["O", 0.1629, 0.7955, 0.5569], ["O", 0.1739, 0.7749, 0.1865], ["O", 0.4984, 0.8087, 0.0193], ["O", 0.6774, 0.6181, 0.4517], ["Nb", 0.1579, 0.9046, 0.3023], ["O", 0.5978, 0.0648, 0.3362], ["O", 0.6804, 0.8123, 0.6514], ["Nb", 0.3278, 0.1161, 0.6983], ["O", 0.6999, 0.185, 0.5123], ["O", 0.2473, 0.9779, 0.1736], ["O", 0.0953, 0.5316, 0.3253], ["O", 0.8067, 0.2785, 0.0517], ["O", 0.6067, 0.202, 0.9338], ["O", 0.3361, 0.9412, 0.6446], ["O", 0.3714, 0.5853, 0.0084]]}, "run_times": ["r²SCAN and HSE06 on the channel's crystal in our DFT code (4 atoms): 11 s on 16 vCPUs (Intel Xeon).", "melt and quench of the insulator on the channel with PET-MAD, 10 runs (281 atoms): 1,310 to 5,133 s each on 16 vCPUs (AMD EPYC).", "r²SCAN relaxation of the stack in our DFT code, 10 runs (371 atoms): 496 to 934 s each on 16 vCPUs (AMD EPYC, Intel Xeon).", "melt, quench and vibrations of the glass with PET-MAD, on its energy's gradient, 6 runs (97 atoms): 1,658 to 2,644 s each on 4 vCPUs (AMD EPYC, Intel Xeon).", "r²SCAN relaxation of the glass in our DFT code, 6 runs (97 atoms): 159 to 542 s each on 16 vCPUs (AMD EPYC, Intel Xeon).", "levels of the glass in our DFT code, once with HSE06 and twice with dielectric-dependent PBE0, 6 runs (97 atoms): 219 to 606 s each on 16 vCPUs (AMD EPYC, Intel Xeon)."]}